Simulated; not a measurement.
{"formula": "LiPdCd", "space_group": "P3m1", "property": "optical response and colour of a metal", "method": {"name": "r²SCAN", "program": "dft", "known_error": "In our tests on 21 metals, its reflectance near 633 nm missed the measured one by 4 percentage points in the median, but by 19 to 28 in copper, TiN and AuAl₂, and in an earlier test by 38 in VN."}, "notes": ["The spectrum is that of independent particles, without local fields or spin–orbit coupling. The free electrons' damping isn't calculated, but taken as 0.1 eV. The transitions between bands are smeared by 0.1 eV, and their lifetimes, which would smooth peaks and dips, are left out.", "A reflectance is a flat surface's at normal incidence, and the colour is that of its mirror reflection in daylight. They and ε are means over polarisations. The film is free-standing and has that mean ε, and the sunlight is AM1.5G. The sphere is far smaller than the wavelength, and a value for a range is a mean over photon energy.", "The lowest plasmon is taken as the first energy at which ε₁ rises through zero with an ε₂ under 2, or under 5 if that zero is sharp."], "structure": {"cell": {"a": 4.371, "c": 2.87}, "sites": [["Li", "1a", 0, 0, 0], ["Pd", "1b", "1/3", "2/3", 0.146], ["Cd", "1c", "2/3", "1/3", 0.5988]], "relaxed_in": "r²SCAN", "starting_structure": "a calculated one from the Alexandria database"}, "values": {"unscreened_plasma_energy_of_free_electrons_eV": 6.36, "least_unscreened_plasma_energy_over_polarisations_eV": 6.13, "polarisation_of_plasmon_and_onset": "none, as they are those of the mean ε", "lowest_plasmon_eV": null, "interband_onset_eV": null, "reflectance_percent": {"450 nm": 53, "550 nm": 60, "633 nm": 60, "650 nm": 61}, "permittivity_at_633_nm": {"ε1": -7.0, "ε2": 15}, "interband_ε2": {"0.5 eV": 26, "0.75 eV": 27, "1 eV": 14, "1.25 eV": 16, "1.5 eV": 15, "2 eV": 14, "3 eV": 8.7, "5 eV": 3.4}, "plasmonic_quality_−ε1/ε2_at_633_nm": 0.48, "colour_CIELAB": {"L*": 81, "a*": -1, "b*": 5, "C*": 5}, "sunlight_absorbed_by_an_opaque_piece_percent": 34, "daylight_through_a_10_nm_film_percent": 32, "width_of_hyperbolic_range_eV": 0.0, "absorption_of_a_small_sphere_in_water_um2_per_um3": {"400 to 700 nm": 23, "700 to 1350 nm": 6.4}, "mean_interband_ε2_from_800_to_2500_nm": 19}, "ground_state": {"method": "r²SCAN", "program": "dft", "energy_above_hull_meV_per_atom": 6, "magnetic_order": "none"}, "notes_on_the_results": {"notes": ["The free electrons' plasma energy is 6.36 eV (6.5 across c and 6.1 along c). The mean ε₁ first rises through zero at 6.71 eV, but with an ε₂ of 2.3 that is too damped to count as a plasmon. With such a loss a zero counts only if its width is under a fifth of its energy, and this one's width is more than that energy. The mean ε has no plasmon up to 24 eV.", "Up to 8 eV, the mean ε₂ of the transitions between bands has a local peak of 29 at 0.6 eV. It is already over 1 at 0.3 eV, the lowest energy that is looked at, so no onset is given.", "The absorption of a small sphere of it in water has no strong, clear peak between 0.5 and 5 eV, but rises to 134 μm² per μm³ by 5 eV. The sphere's plasmon needs ε₁ near −3.5 and a small ε₂.", "From 6.30 eV to 8 eV, the highest that is looked at, ε₁ is negative for one polarisation and positive for another, and that is the widest of several such stretches. But to count as hyperbolic it has to be larger in size than ε₂ in both, and no such range is 0.05 eV wide. Within that stretch it comes nearest at 7.56 eV, where ε is 0.71 + 2.9i across c and −0.58 + 2.4i along c."]}, "run_times": {"this_property": ["r²SCAN single point with independent-particle optics (3 atoms, 1,500 k-points, 43 bands, k·p interpolation between the k-points): 47 s on 4 vCPUs (Intel Xeon)."]}}